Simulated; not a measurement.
{"formula": "Ni2PdSe6", "space_group": "C2/m", "property": "band gap", "method": {"name": "HSE06, without phonons or spin–orbit coupling", "program": "dft", "known_error": "In our tests HSE06 closed several narrow gaps, of up to 0.3 eV, and an optical one of 0.75 eV. A zero can also be false where the real crystal has a lower symmetry."}, "notes": ["The calculation keeps the crystal's symmetry, so it could miss a gap that needs orbitals or charges to order, or atoms to pair."], "caution": "The crystal's structure or ground state is in some doubt; see the notes after the results.", "values": {"band_gap_eV": 0.0}, "structure": {"cell": {"a": 11.696, "b": 3.604, "c": 8.019, "beta": 95.87}, "sites": [["Ni", "4i", 0.3306, 0, 0.6622], ["Pd", "2a", 0, 0, 0], ["Se", "4i", 0.0324, 0, 0.3154], ["Se", "4i", 0.305, 0, 0.3649], ["Se", "4i", 0.3512, 0, -0.0376]], "relaxed_in": "r²SCAN+rVV10", "starting_structure": "a calculated one from the Alexandria database"}, "ground_state": {"method": "r²SCAN+rVV10", "program": "dft", "energy_above_hull_meV_per_atom": 11, "band_gap_eV": 0.0, "magnetic_order": "none"}, "notes_on_the_results": {"notes": ["The remaining notes are on the crystal's structure and ground state.", "The crystal's relaxation moved far from the starting structure."]}, "run_times": {"this_property": ["HSE06 single point with band energies (9 atoms, 96 k-points, bands at 12 k-points): 34 s on 16 vCPUs (AMD EPYC).", "HSE06 single point (9 atoms, 96 k-points): 23 s on 16 vCPUs (AMD EPYC).", "Together these used 15 vCPU-minutes."]}}